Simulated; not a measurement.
{"title": "Diffusion of Ru through hexagonal MoC, by C vacancies", "series": ["Guests in hexagonal MoC, on the C site", "Ru in conducting carbides, on a non-metal's site"], "method": "Plane-wave PAW DFT in our DFT code, in a neutral periodic cell of the ideal crystal, of fixed size, at 0 K, with no zero-point energy or spin–orbit coupling. The learned potential PET-OMat-S 1.0 proposed starting structures, and gives none of the values. r²SCAN relaxed them with quicker settings: a 2×2×2 k-mesh, a smearing of 0.2 eV, coarser grids, larger cores for a host's late metals, and plane waves that fade out around 390 eV. r²SCAN's energies are single points at those structures, on a 6×6×6 mesh (interpolated from a coarser one) with that cutoff at 450 eV and a search for lower electronic and magnetic states, and are extrapolated from a smearing of 0.1 eV to none. PBEsol, RPBE and optB86b-vdW gave single points on the coarse mesh, with spin only where r²SCAN has moments and with those structures stretched to each one's own lattice, and take r²SCAN's correction for the mesh. As a second code, VASP repeated r²SCAN's single points on the coarse mesh, at 600 eV and with its own PAW datasets, and takes the same correction. It's left out where its run seems to have lost the guest's moment, or didn't converge. ", "search": "The potential found 13 forms and tried 111 paths between them. r²SCAN then made 22 relaxations, screened the saddles that could matter by single points, and made 15 climbing-image elastic bands, from bent starts. No saddle's vibrations were calculated. The search allows one vacancy, within 5.1 Å of the guest, and at most one host atom on a wrong site, so it leaves out clusters of vacancies. This is diffusion through the perfect lattice, while in a real film grain boundaries are often much faster.", "definitions": "The migration barrier is the highest saddle of the lowest path found on which the guest can travel without end, over the defect's lowest form. The pair has to travel as a whole, so the vacancy must also get round the guest, or leave it and come back. A binding energy is positive where the two attract. The activation energies are the highest saddle over the lone guest on its site, with and without the cost of making the vacancy, and hold at low temperature while few guests are paired. But where a vacancy costs less than the binding energy, most guests on these sites are paired in equilibrium, so the one with equilibrium vacancies counts from the pair, and equals the migration barrier. Clusters aren't allowed for. A guest that prefers another sort of site has to pay that difference too. A removed host atom goes to a reservoir at either of two limits. Each is where the host meets that pure element (body-centred cubic Mo; diamond) or, if that comes first, where the other element's vacancies cost nothing. Each method has its own limits, which are named as in r²SCAN. These are outer bounds, which ignore antisites, the host's other compounds and any that the guest would form. A relaxation volume is by how much the defect would swell the crystal at a fixed shape (which the bulk modulus also assumes), and directions are on the conventional cell's three axes.", "known_errors": "Against measurements, the main method's activation energies with equilibrium vacancies, taken at a pure element's chemical potential or midway between the two and not at these records' narrower limits, were 51% off on average (2.25 eV, and at worst 101% too high, for Mo in MoSi₂) for 10 cases in TiC, ZrC, NbC, NiAl, MoSi₂, TiSi₂, CoSi₂ and TiN, and 9 were too high. That misses our mark for the values. The other functionals erred alike. The cell's size and the search's limits explain a part. The rest, which wasn't tested, is probably that real samples are off stoichiometry, and diffuse by clusters of defects or along boundaries. So diffusion in a real film may be many decades faster. The barrier wasn't checked apart from the other terms. In tests, a final mesh 1.6 times as dense moved 9 barriers by 0.01 eV on average (0.4% of their size, and 0.03 eV at most), and 21 vacancies' formation energies by 0.03 eV on average (1.4% of their size, and 0.13 eV at most). Cells of twice the size moved 14 barriers by 0.09 eV on average (3.0% of their size, and 0.39 eV at most), and 12 vacancies' formation energies by 0.07 eV on average (2.3% of their size, and 0.29 eV at most). VASP in our DFT code's place moved 7 barriers by 0.01 eV on average (0.3% of their size, and 0.02 eV at most), and 4 vacancies' formation energies by 0.01 eV on average (0.3% of their size, and 0.02 eV at most). The search can miss a lower path or form. Of 53 routes that a test searched again, twice as hard and with other potentials, 4 ended with a saddle or a resting form over 0.1 eV lower, and 2 with one that much higher, by up to 23% of the barrier. Binding energies are less sure in proportion. The denser mesh moved 7 of them by 0.03 eV on average (9% of their size, and 0.06 eV at most), and the larger cells moved 10 by 0.04 eV (10%, and 0.14 eV at most).", "doubts": ["Some of these results are doubtful; see the notes after them."], "host": {"name": "hexagonal MoC", "structure": "WC type", "space_group": "P-6m2 (187)", "r²SCAN lattice constants, Å": [2.912, 2.912, 2.817], "r²SCAN bulk modulus, GPa": 365, "supercell": "128 sites, at least 11.27 Å from their images", "formation energy, eV per atom": {"r²SCAN": -0.21, "PBEsol": -0.23, "RPBE": -0.18, "optB86b-vdW": -0.23, "r²SCAN in VASP": -0.21}, "r²SCAN mean Bader charges, e": {"Mo": 1.34, "C": -1.34}, "r²SCAN chemical potentials, in eV from the pure elements'": {"Mo-rich": {"Mo": 0.0, "C": -0.43}, "C-rich": {"Mo": -0.43, "C": 0.0}}}, "values": {"migration barrier, eV": {"r²SCAN": 3.16, "PBEsol": 2.98, "RPBE": 2.84, "optB86b-vdW": 3.01, "r²SCAN in VASP": 3.18}, "vacancy's formation energy, eV": {"against pure C": {"r²SCAN": 2.1, "PBEsol": 2.12, "RPBE": 1.87, "optB86b-vdW": 2.12, "r²SCAN in VASP": 2.1}, "Mo-rich": {"r²SCAN": 1.68, "PBEsol": 1.67, "RPBE": 1.5, "optB86b-vdW": 1.67, "r²SCAN in VASP": 1.67}, "C-rich": {"r²SCAN": 2.1, "PBEsol": 2.12, "RPBE": 1.87, "optB86b-vdW": 2.12, "r²SCAN in VASP": 2.1}}, "activation energy with equilibrium vacancies, eV": {"Mo-rich": {"r²SCAN": 3.45, "PBEsol": 3.22, "RPBE": 3.05, "optB86b-vdW": 3.27, "r²SCAN in VASP": 3.47}, "C-rich": {"r²SCAN": 3.88, "PBEsol": 3.67, "RPBE": 3.41, "optB86b-vdW": 3.72, "r²SCAN in VASP": 3.9}}, "binding energy of the lowest pair, eV": {"r²SCAN": 1.38, "PBEsol": 1.42, "RPBE": 1.3, "optB86b-vdW": 1.4, "r²SCAN in VASP": 1.38}, "activation energy at a fixed concentration of vacancies, eV": {"r²SCAN": 1.78, "PBEsol": 1.55, "RPBE": 1.54, "optB86b-vdW": 1.6, "r²SCAN in VASP": 1.79}, "r²SCAN binding energy of a pair 5.04 Å apart, partly with the quicker settings, eV": 0.21, "the path's highest hop that moves the guest": {"in which": "the guest moves 1.05 Å", "its top over the lowest pair, eV": {"r²SCAN": 1.03, "PBEsol": 1.09, "RPBE": 1.0, "optB86b-vdW": 1.1, "r²SCAN in VASP": 1.02}}, "directions": "That barrier is for travel within the (0 0 1) plane or any equivalent. A vacancy that goes further than 5.1 Å from the guest wasn't tried, and might open more directions at that barrier.", "migration barrier in all three dimensions (an upper bound), eV": {"r²SCAN": 4.51, "PBEsol": 4.6, "RPBE": 4.19, "optB86b-vdW": 4.49, "r²SCAN in VASP": 4.52}, "agreement": "r²SCAN, PBEsol, RPBE and optB86b-vdW put the migration barrier from 2.84 to 3.16 eV, a spread of 10% of r²SCAN's value."}, "rates": {"about": "Each is log₁₀ of a rate in s⁻¹, as ν exp(−E/kT) with that functional's energy. ν is 19 THz, the frequency in a sine-shaped well of the limiting hop's r²SCAN height, length and mass. That leaves out the entropy and the number of equivalent hops, which can add two or more decades, and an error of 0.1 eV is 0.75 decades at 400 °C.", "one pair's passages over the highest saddle": {"100 °C": {"r²SCAN": -29.4, "PBEsol": -26.9, "RPBE": -25.1, "optB86b-vdW": -27.3}, "400 °C": {"r²SCAN": -10.4, "PBEsol": -9.0, "RPBE": -8.0, "optB86b-vdW": -9.2}, "800 °C": {"r²SCAN": -1.6, "PBEsol": -0.7, "RPBE": -0.1, "optB86b-vdW": -0.8}}}, "the lowest form, in r²SCAN": {"form": "The guest lies off the sites, 0.83 Å from the nearest. Empty or shared sites: C (0.8 Å from the guest), Mo (1.4 Å from the guest), C (3.3 Å from the guest). An atom of Mo (2.4 Å from the guest) lies off the sites, 2.07 Å from an atom of C.", "guest's nearest atoms' distances, Å": {"Mo": [2.35, 2.36, 2.4, 2.4, 2.83, 2.84], "C": [2.36, 2.44, 2.48, 3.04]}, "guest's Bader charge, e": -0.35, "guest's Bader volume, Å³": 14.6, "guest's moment, μB": 0.0, "relaxation volume, Å³": 10.9, "atoms around the guest (x y z from it, Å)": "Mo 0.31 -1.76 -1.53; Mo 0.00 -1.15 2.06; C 0.00 0.63 -2.28; Mo -1.54 1.57 -0.94; Mo 1.54 1.59 -0.94; C -1.45 -1.90 0.52; C 1.49 -1.91 0.51; Mo 1.46 1.47 1.93; Mo -1.47 1.47 1.93; C -2.92 0.66 0.53; C 2.93 0.67 0.54; Mo -2.89 -1.04 -0.88; Mo 2.93 -1.02 -0.82; C -0.01 0.63 3.32; C -1.57 -1.90 -2.39"}, "the highest saddle, in r²SCAN": {"on a hop in which": "an atom of C moves 1.76 Å", "that atom's nearest atoms' distances, Å": {"Mo": [2.05, 2.05, 2.15, 2.15, 2.57, 2.57], "C": [2.07]}, "guest's nearest atoms' distances, Å": {"C": [2.17, 2.79], "Mo": [2.28, 2.28, 2.32, 2.32, 2.8, 2.8]}, "guest's Bader charge, e": -0.68, "guest's Bader volume, Å³": 15.4, "guest's moment, μB": 0.02, "relaxation volume, Å³": 15.5, "atoms around the guest (x y z from it, Å)": "C 1.51 1.56 0.00; Mo -1.59 -0.16 1.62; Mo -1.59 -0.16 -1.62; Mo 1.73 -0.15 1.54; Mo 1.73 -0.15 -1.54; C -2.78 0.24 0.00; Mo 0.12 2.41 1.43; Mo 0.12 2.41 -1.43; Mo 0.07 -2.63 1.43; Mo 0.07 -2.63 -1.43; C 0.10 -1.01 2.86; C 0.10 -1.01 -2.86; C 3.05 -0.99 0.00"}, "path": {"about": "Energies here are r²SCAN's with the quicker settings, over form A, which is the lowest with the final ones. These hops can be repeated without end, and each round advances the guest by 2.52 Å along [1 2 0] on average.", "forms": {"A": {"energy, eV": 0.0, "form": "The guest lies off the sites, 0.83 Å from the nearest. Empty or shared sites: C (0.8 Å from the guest), Mo (1.4 Å from the guest), C (3.3 Å from the guest). An atom of Mo (2.4 Å from the guest) lies off the sites, 2.07 Å from an atom of C."}, "B": {"energy, eV": 0.42, "form": "The guest lies off the sites, 1.02 Å from the nearest. Empty sites: C (1.0 Å from the guest), C (2.0 Å from the guest)."}, "C": {"energy, eV": 1.3, "form": "The guest lies off the sites, 0.98 Å from the nearest. Empty sites: C (1.0 Å from the guest), C (4.1 Å from the guest)."}, "D": {"energy, eV": 2.47, "form": "The guest lies off the sites, 0.99 Å from the nearest. Empty or shared sites: C (1.0 Å from the guest), C (2.0 Å from the guest), C (3.0 Å from the guest). An atom of C (3.0 Å from the guest) lies off the sites, 1.55 Å from an atom of C."}, "E": {"energy, eV": 2.53, "form": "The guest is on a site of C, 0.5 Å from its centre. Empty or shared sites: C (2.7 Å from the guest), C (2.7 Å from the guest). An atom of C (3.2 Å from the guest) lies off the sites, 1.5 Å from an atom of C."}}, "hops": [{"from": "B", "to": "C", "in which": "an atom of C moves 2.78 Å", "top, eV": 2.86}, {"from": "C", "to": "B", "in which": "an atom of C moves 2.78 Å", "top, eV": 2.86}, {"from": "B", "to": "D", "in which": "an atom of C moves 1.76 Å", "top, eV": 3.11}, {"from": "D", "to": "E", "in which": "the guest moves 0.9 Å", "top, eV": 3.09}, {"from": "E", "to": "D", "in which": "the guest moves 0.9 Å", "top, eV": 3.09}, {"from": "D", "to": "B", "in which": "an atom of C moves 1.76 Å", "top, eV": 3.11}, {"from": "B", "to": "B", "in which": "the guest moves 1.05 Å", "top, eV": 0.98}]}, "notes_on_the_results": {"doubts": ["In r²SCAN the guest and a vacancy on the C sites still attract by 0.21 eV when 5.04 Å apart. If that comes from the cell's size, that site's solution, binding and activation energies are off by up to as much.", "A host atom's hop limits the path, and atoms can take wrong sites well under its top. Cycles with two host atoms on wrong sites weren't tried, so the barrier is an upper bound.", "The host's atoms are arranged otherwise in the lowest pair than round the lone vacancy. The other methods take r²SCAN's choice for each, which may itself make their binding energies differ."]}, "run_times": ["r²SCAN relaxation of the perfect supercell, in our DFT code (128 atoms): 54 s on 16 vCPUs (AMD EPYC).", "r²SCAN single points at the full cutoff, on the fine mesh with a search for lower electronic states, and on the coarse mesh, in our DFT code, 10 runs (127 to 128 atoms): 450 to 1,868 s each on 16 vCPUs (AMD EPYC, Intel Xeon).", "single points in PBEsol, RPBE, optB86b-vdW, in our DFT code, 4 runs (127 to 128 atoms): 96 to 3,009 s each on 8 vCPUs (AMD EPYC, Intel Xeon).", "relaxations of a reference crystal or molecule in each functional, in our DFT code, 8 runs (1 to 8 atoms): 5 to 15 s each on 8 vCPUs (AMD EPYC).", "a search for forms and paths with the learned potential PET-OMat-S 1.0, which only proposes structures (127 atoms): 972 s on 8 vCPUs (AMD EPYC).", "a stretch of the search for the lowest path, which is many r²SCAN relaxations and elastic bands, in our DFT code, 3 runs (127 atoms): 2,435 to 3,262 s each on 16 vCPUs (AMD EPYC, Intel Xeon).", "single points in HSE06, in our DFT code (127 atoms): 5,602 s on 32 vCPUs (Intel Xeon).", "a search for single sites' forms with the learned potential PET-OMat-S 1.0, which only proposes structures, 2 runs (127 to 128 atoms): 116 to 516 s each on 4 vCPUs (AMD EPYC).", "r²SCAN relaxations of one site, in our DFT code, 2 runs (127 to 128 atoms): 56 to 245 s each on 8 vCPUs (AMD EPYC)."]}